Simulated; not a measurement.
{"material": "amorphous Al₇₀Ta₂₁La₉ oxide", "family": "amorphous high-κ oxides", "design": {"base": "Al", "second": "La", "second_percent": 9, "third": "Ta", "third_percent": 21, "fourth": null, "fourth_percent": 0, "nitrogen": 0}, "nominal_atomic_percent": {"Al": 25.83, "La": 3.32, "O": 63.1, "Ta": 7.75}, "method": "One cell of this glass, which learned potentials quenched from the melt and DFT then relaxed. One cell's values scatter about the glass's. Springs kept the hot anions from pairing. So fast a quench leaves more disorder than a real glass has, and the composition may really crystallise or unmix. VASP then calculated the cells in r²SCAN+rVV10 at one k-point, without spin. A cell counts as relaxed if no force is over 0.15 eV/Å. A learned potential proposes how the ions follow a strain or a field, and directions in which it slides are pinned. That can leave one cell's modulus a fifth too high. The moduli are Voigt's averages, an upper bound. Neighbours are counted within 1.32 times the cation's usual distance to its three nearest anions, and their means are over the cations. The mean bond length averages each kind of bond's median. The formation energy is from the elements' crystals and molecules, whose runs had their own cutoff and k-meshes, with no correction. The electrons' responses are plain r²SCAN's. The spectrum is of independent electrons on a finer mesh, with the empty bands raised by HSE06's shift. Tauc's line is fitted where α is 30,000 to 200,000 per cm, and no gap is given where it ends well below the cells' lowest transitions. The index is at 633 nm, from ε∞ in a finite field, with that spectrum's dispersion.", "check_against_measurements": {"summary": "Against measurements on dense films and bulk glasses of oxides and oxynitrides, this method's mean error, and its root-mean-square error in a change, were: density 1% low and 5% (45 cases); Young's modulus 18% low and 21% (29 cases); index 1% high and 3% (34 cases); dielectric constant κ 3% low and 37% (76 cases); Tauc gap 13% low and 23% (31 cases, and 1 with no value). Over amorphous materials of all sorts, they were 1% high and 2% for 50 bond lengths, and 1% high and 13% for 53 coordination numbers. No formation energy or thermal conductivity was compared.", "properties": {"density": {"bar": "met", "least_change_taken_as_resolved": "12%"}, "Young's modulus": {"bar": "missed, with an error in a change of 21% (23% among films), against a bar of 11% and 64% for predicting no change", "least_change_taken_as_resolved": "26%"}, "refractive index": {"bar": "missed, with an error in a change of 4.1% among films, against a bar of 3.5% and 19% for predicting no change", "least_change_taken_as_resolved": "7%"}, "dielectric constant κ": {"bar": "missed, with an error in a change of 37% (45% among films), against a bar of 15% and 90% for predicting no change", "least_change_taken_as_resolved": "57%"}, "Tauc gap": {"bar": "missed, with an error in a change of 23%, against a bar of 9% and 39% for predicting no change", "least_change_taken_as_resolved": "26%"}, "mean bond length": {"bar": "missed, with an error in a change of 2.7% among films, against a bar of 2% and 22% for predicting no change", "least_change_taken_as_resolved": "4%"}, "mean coordination number": {"bar": "missed, with an error in a change of 13% (15% among films), against a bar of 10% and 69% for predicting no change", "least_change_taken_as_resolved": "17%"}}}, "atoms_in_the_cell": {"Al": 25, "La": 4, "O": 61, "Ta": 7}, "density_g_per_cm3": 4.999, "youngs_modulus_gpa": 145.727, "mean_coordination": 5.306, "mean_bond_length_angstrom": 1.973, "formation_energy_ev_per_atom": -3.275, "bulk_modulus_gpa": 117.123, "shear_modulus_gpa": 56.369, "failures": [], "structure_from_the_learned_potential": {"cubic_cell_side_angstrom": 10.495, "positions_angstrom": {"Al": [[6.972, 3.407, 0.429], [0.828, 2.732, 3.914], [1.481, 6.704, 6.871], [3.82, 6.202, 8.242], [2.178, 7.118, 0.209], [1.258, 1.939, 6.505], [6.302, 0.506, 5.047], [4.342, 8.509, 6.681], [7.057, 1.073, 2.483], [5.086, 8.53, 9.401], [8.895, 5.856, 1.082], [9.673, 2.674, 1.158], [4.97, 3.194, 9.097], [10.443, 7.869, 9.598], [4.298, 2.517, 6.163], [2.08, 8.14, 4.446], [7.205, 2.243, 7.708], [1.406, 5.807, 2.791], [3.251, 0.539, 8.381], [7.005, 3.47, 4.848], [4.125, 2.523, 1.605], [2.013, 2.086, 10.086], [3.152, 0.349, 4.734], [7.027, 9.692, 7.359], [9.767, 7.975, 2.707]], "La": [[7.169, 5.846, 8.611], [6.737, 7.612, 4.148], [5.004, 5.976, 1.358], [1.172, 10.389, 1.628]], "O": [[0.972, 8.174, 5.787], [1.251, 8.566, 0.128], [6.911, 3.335, 9.182], [1.011, 8.491, 3.097], [8.285, 4.631, 4.422], [8.886, 7.054, 10.12], [9.106, 8.066, 4.362], [2.014, 5.374, 8.018], [10.26, 6.261, 2.275], [8.599, 1.512, 8.567], [2.971, 3.684, 5.781], [3.22, 7.081, 6.798], [5.305, 3.763, 5.172], [0.158, 7.469, 7.898], [6.929, 10.15, 1.194], [9.537, 4.651, 8.007], [8.227, 6.387, 6.454], [2.641, 1.72, 1.243], [6.288, 7.55, 10.48], [9.419, 9.301, 1.539], [0.942, 2.68, 8.235], [8.021, 7.372, 1.982], [3.661, 7.144, 9.774], [0.093, 1.655, 0.042], [5.172, 3.399, 0.452], [4.345, 9.57, 0.275], [7.914, 2.25, 1.359], [4.673, 1.173, 5.009], [1.913, 3.832, 10.372], [4.094, 3.872, 2.728], [2.436, 6.406, 4.213], [5.073, 5.988, 3.969], [4.843, 4.891, 8.691], [3.306, 10.223, 2.986], [3.318, 9.154, 5.266], [7.268, 5.066, 0.86], [3.672, 1.992, 9.324], [7.062, 0.784, 6.625], [7.188, 1.892, 4.093], [6.529, 10.06, 3.555], [1.655, 4.197, 3.448], [0.218, 5.853, 5.841], [0.783, 6.249, 10.048], [2.637, 6.256, 1.621], [0.065, 3.082, 5.561], [5.323, 1.343, 2.09], [4.149, 9.565, 8.12], [5.936, 9.12, 6.01], [10.349, 2.122, 2.644], [0.255, 0.531, 7.003], [9.69, 4.278, 0.377], [1.709, 1.374, 4.631], [8.586, 9.068, 6.945], [5.132, 8.072, 2.48], [7.713, 3.446, 6.516], [2.941, 1.271, 6.794], [5.375, 2.407, 7.542], [5.37, 7.347, 7.905], [1.75, 0.394, 9.327], [9.495, 9.495, 9.492], [6.779, 9.417, 9.065]], "Ta": [[10.212, 0.678, 8.763], [0.685, 4.516, 9.175], [4.885, 9.851, 2.0], [9.588, 7.766, 6.186], [9.354, 4.536, 6.041], [7.883, 8.786, 0.314], [3.672, 4.737, 4.325]]}}, "structure_relaxed_by_dft": {"cubic_cell_side_angstrom": 10.488, "positions_angstrom": {"Al": [[6.963, 3.399, 0.419], [0.823, 2.738, 3.904], [1.489, 6.702, 6.859], [3.81, 6.193, 8.236], [2.186, 7.123, 0.214], [1.265, 1.966, 6.495], [6.302, 0.5, 5.041], [4.349, 8.5, 6.68], [7.06, 1.067, 2.473], [5.084, 8.516, 9.407], [8.877, 5.851, 1.09], [9.662, 2.676, 1.144], [4.959, 3.185, 9.089], [10.437, 7.861, 9.593], [4.293, 2.505, 6.168], [2.1, 8.141, 4.44], [7.205, 2.245, 7.7], [1.405, 5.821, 2.803], [3.244, 0.529, 8.37], [6.994, 3.465, 4.837], [4.121, 2.513, 1.602], [1.997, 2.081, 10.07], [3.147, 0.355, 4.757], [7.031, 9.7, 7.364], [9.749, 7.963, 2.708]], "La": [[7.151, 5.837, 8.593], [6.737, 7.591, 4.168], [5.01, 5.97, 1.371], [1.157, 10.379, 1.639]], "O": [[0.987, 8.184, 5.78], [1.248, 8.565, 0.131], [6.91, 3.343, 9.166], [1.012, 8.45, 3.092], [8.261, 4.634, 4.396], [8.885, 7.042, 10.118], [9.099, 8.09, 4.359], [2.014, 5.382, 8.018], [10.243, 6.241, 2.284], [8.576, 1.494, 8.569], [2.957, 3.665, 5.8], [3.229, 7.07, 6.782], [5.294, 3.755, 5.178], [0.18, 7.479, 7.895], [6.92, 10.148, 1.191], [9.53, 4.646, 7.989], [8.228, 6.389, 6.438], [2.637, 1.71, 1.234], [6.29, 7.528, 10.462], [9.409, 9.294, 1.549], [0.95, 2.683, 8.228], [8.015, 7.362, 1.986], [3.662, 7.146, 9.762], [0.092, 1.661, 0.028], [5.166, 3.382, 0.444], [4.355, 9.555, 0.285], [7.908, 2.245, 1.344], [4.677, 1.173, 5.006], [1.903, 3.828, 10.366], [4.088, 3.858, 2.725], [2.444, 6.403, 4.227], [5.074, 5.967, 3.964], [4.831, 4.882, 8.686], [3.289, 10.203, 3.005], [3.329, 9.149, 5.279], [7.26, 5.051, 0.875], [3.651, 1.994, 9.299], [7.074, 0.792, 6.608], [7.182, 1.89, 4.083], [6.516, 10.047, 3.552], [1.661, 4.204, 3.45], [0.216, 5.873, 5.828], [0.792, 6.249, 10.052], [2.635, 6.266, 1.632], [0.067, 3.101, 5.547], [5.319, 1.344, 2.102], [4.156, 9.555, 8.12], [5.942, 9.123, 6.012], [10.336, 2.132, 2.633], [0.248, 0.553, 6.975], [9.677, 4.281, 0.363], [1.71, 1.386, 4.615], [8.591, 9.076, 6.967], [5.155, 8.058, 2.484], [7.7, 3.458, 6.505], [2.936, 1.245, 6.772], [5.375, 2.39, 7.54], [5.37, 7.34, 7.894], [1.739, 0.385, 9.302], [9.481, 9.478, 9.497], [6.771, 9.417, 9.07]], "Ta": [[10.209, 0.673, 8.743], [0.67, 4.522, 9.179], [4.883, 9.846, 2.019], [9.601, 7.787, 6.18], [9.335, 4.556, 6.021], [7.881, 8.783, 0.309], [3.662, 4.718, 4.33]]}}, "run_times": ["melt and quench on the learned potential PET-MAD-S 1.6 (with VASP's single points, to correct its pressure), 6 runs (97 to 103 atoms): 3,765 to 4,231 s each on 4 vCPUs (Intel Xeon).", "r²SCAN+rVV10 relaxation in VASP, 6 runs (97 to 103 atoms): 319 to 1,975 s each on 16 vCPUs (AMD EPYC).", "r²SCAN response to a field in VASP, 4 runs (97 to 103 atoms): 877 to 3,168 s each on 16 vCPUs (AMD EPYC, Intel Xeon).", "r²SCAN+rVV10 force constants in VASP, 4 runs (97 to 103 atoms): 534 to 998 s each on 16 vCPUs (AMD EPYC, Intel Xeon).", "r²SCAN+rVV10 elastic constants in VASP, 6 runs (97 to 103 atoms): 874 to 1,215 s each on 16 vCPUs (AMD EPYC, Intel Xeon).", "HSE06 levels in VASP, 4 runs (97 to 103 atoms): 163 to 229 s each on 16 vCPUs (AMD EPYC).", "r²SCAN optical spectrum in VASP, 4 runs (97 to 103 atoms): 595 to 933 s each on 16 vCPUs (AMD EPYC, Intel Xeon)."]}